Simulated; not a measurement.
{"formula": "BiI3", "space_group": "R-3", "property": "an insulator's quasiparticle gap, as photoemission measures it", "method": {"name": "a repeat of G₀W₀, starting from the crystal as relaxed in r²SCAN+rVV10", "program": "VASP 6.6.1", "settings": {"start": "r²SCAN"}, "as_run": ["G₀W₀ was repeated only on a coarser k-mesh and with the smaller bases, with no estimate of the repeat's own error. The corrections for finer meshes and for the largest basis are our DFT code's in both results, and are unchecked."], "by_quantity": ["band gap, least direct gap: G₀W₀ from r²SCAN"], "the_first_calculation_in_general": "One step of many-body perturbation theory corrects a starting functional's band edges for screened exchange and correlation. Excitons, phonons and spin–orbit coupling, which usually lower absorption edges, are left out. Started from r²SCAN it averaged 0.1 eV above 24 simple solids' measured gaps, and started from HSE06 0.3, scattering by 0.2. From r²SCAN, shallow filled d levels left gaps too narrow, by 1.4 eV in CuCl and 0.5 in ZnO, probably partly because our basis is incomplete. Our DFT code calculates the quasiparticle levels. Our own scripts extrapolate them in plane waves and k-points, interpolate the corrections onto the crystal's denser bands, and for heavy atoms may estimate spin–orbit coupling from its effect in r²SCAN."}, "notes": ["VASP repeated G₀W₀ from r²SCAN on the ground state's structure, with its own PAW files, on 1 k-point. A band edge lies off that mesh, so the two codes are taken to differ there as they do on it. VASP also repeated the runs that extrapolate the basis, up to a cutoff of 165 eV in the screening, on a coarse mesh. The corrections for finer meshes and higher cutoffs are our DFT code's."], "caution": "Some of these results are doubtful; see the notes after them.", "structure": {"cell": {"a": 7.55, "c": 20.871}, "sites": [["Bi", "6c", 0, 0, 0.1666], ["I", "18f", 0.0033, 0.3353, 0.9198]], "relaxed_in": "r²SCAN+rVV10", "starting_structure": "a measured one from the Crystallography Open Database"}, "values": {"band_gap_by_G₀W₀_from_r²SCAN_in_eV": 3.6, "least_direct_gap_by_G₀W₀_from_r²SCAN_in_eV": 3.6, "excess_of_the_least_direct_gap_over_the_band_gap_by_G₀W₀_from_r²SCAN_in_eV": 0}, "notes_on_the_results": {"notes": ["Band gap by G₀W₀: 3.60 eV with VASP's runs in place of those of our DFT code, against 3.56 from our DFT code alone.", "G₀W₀ was repeated only on a coarser k-mesh and with the smaller bases, with no estimate of the repeat's own error. The corrections for finer meshes and for the largest basis are our DFT code's in both results, and are unchecked."]}, "run_times": {"this_calculation": ["VASP, G₀W₀@r²SCAN quasiparticle energies with their ground state, 2 runs (8 atoms, 1 k-point): 4.5 min (944 bands, 105 eV screening cutoff) and 4.8 min (880 bands, 100 eV screening cutoff) on 16 vCPUs.", "VASP, G₀W₀@r²SCAN quasiparticle energies with their ground state (8 atoms, 1 k-point, 1,740 bands, 165 eV screening cutoff): 15 min on 60 vCPUs (Intel Xeon).", "Together these used 17 vCPU-hours."]}}